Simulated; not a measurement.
{"formula": "Sc2ZrRh5B2", "space_group": "P4/mbm", "property": "plasma frequency and Fermi velocity", "method": {"name": "r²SCAN", "program": "The DFT code and BoltzTraP2 26.3.1", "known_error": "In our tests on 28 metals, its plasma frequencies missed the measured ones by 13% in the median and were mostly too high, most of all in the magnets Fe and FeSn, at 1.7 and 2.6 times the measured."}, "notes": ["BoltzTraP2 interpolated the bands from 1280 irreducible k-points. The sums over the Fermi surface are at 300 K, without spin–orbit coupling. The plasma frequency is Drude's, unscreened. All electrons are taken to have one mean free path λ, which isn't calculated. Correlations that make electrons heavier are left out."], "caution": "Some of these results are doubtful; see the notes after them.", "values": {"plasma_frequency_eV": 3.59, "rms_fermi_velocity_1e5_m_per_s": 5.96, "resistivity_times_mean_free_path_1e-16_ohm_m2": 23.4, "lowest_plasma_frequency_eV": 1.42, "highest_plasma_frequency_eV": 5.89, "resistivity_times_mean_free_path_along_best_axis_1e-16_ohm_m2": 8.92, "resistivity_times_mean_free_path_along_worst_axis_1e-16_ohm_m2": 123}, "structure": {"cell": {"a": 9.406, "c": 3.176}, "sites": [["Sc", "4g", 0.1735, 0.6735, 0], ["Zr", "2a", 0, 0, 0], ["Rh", "2c", 0, 0.5, 0.5], ["Rh", "8j", 0.072, 0.2233, 0.5], ["B", "4g", 0.3789, 0.8789, 0]], "relaxed_in": "r²SCAN", "starting_structure": "a calculated one from the Alexandria database"}, "ground_state": {"method": "r²SCAN", "program": "dft", "energy_above_hull_meV_per_atom": 39, "magnetic_order": "none"}, "notes_on_the_results": {"notes": ["The plasma frequency is 1.42 eV in the ab plane and 5.89 along c, with a root mean square of 3.59. On their own k-mesh, these sums have 0.20 states per eV and atom at the Fermi level.", "The resistivity times λ is 123 × 10⁻¹⁶ Ω m² in the ab plane and 8.92 along c, with a harmonic mean of 23.4.", "Its free electrons move almost only along one direction. Such a metal often opens a gap by a Peierls distortion, which needs a larger cell or less symmetry than the relaxation allows."]}, "run_times": {"this_property": ["r²SCAN single point with band energies, 10 runs (20 atoms, 162 k-points): from 15 s (bands at 210 k-points) to 97 s (bands at 640 k-points) on 16 vCPUs, summing to 6.6 min.", "BoltzTraP2, band interpolation and Boltzmann transport, 5 runs (20 atoms, 11 bands): from 3 s (90 irreducible k-points) to 12 s (1,280 irreducible k-points) on 4 vCPUs (Intel Xeon), summing to 28 s.", "Together these used 1.8 vCPU-hours."]}}